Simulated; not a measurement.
{"formula": "Ca5FeSi6O18", "space_group": "P-1", "property": "a calculation that gave no result", "of": {"calculation": "a slab", "settings": {"faces": 3, "most_electrons": 3000, "hybrid_electrons": 1650, "states": true, "thickness": 12, "hybrid": true}, "face": "(0 1 0)"}, "method": {"name": "a slab, for the crystal as relaxed in r²SCAN+U (U = 2.5 eV on Fe)", "program": "dft"}, "notes": ["The remaining notes are on the crystal's structure and ground state.", "In our tests on oxides, the gap in r²SCAN with a U missed measured ones by 0.5 eV on average, and was about as often too wide as too narrow.", "r²SCAN+U can choose the wrong magnetic order, or give one to a crystal that really has none."], "caution": "Some of these results are doubtful; see the notes after them.", "structure": {"cell": {"a": 7.253, "b": 7.854, "c": 7.865, "alpha": 88.86, "beta": 62.75, "gamma": 76.49}, "sites": [["Ca", "1a", 0, 0, 0], ["Ca", "2i", 0.2051, 0.7012, 0.2544], ["Ca", "2i", 0.3087, 0.3003, 0.7491], ["Fe", "1d", 0.5, 0, 0], ["Si", "2i", 0.0335, 0.3104, 0.2268], ["Si", "2i", 0.2494, 0.1026, 0.4546], ["Si", "2i", 0.4109, 0.6936, 0.7633], ["O", "2i", 0.0221, 0.5146, 0.2114], ["O", "2i", 0.0619, 0.2365, 0.4134], ["O", "2i", 0.1319, 0.0997, 0.6846], ["O", "2i", 0.1934, 0.7268, 0.7391], ["O", "2i", 0.2143, 0.1808, 0.0368], ["O", "2i", 0.3423, 0.8112, 0.9589], ["O", "2i", 0.3622, 0.9275, 0.307], ["O", "2i", 0.4245, 0.2207, 0.4201], ["O", "2i", 0.4938, 0.5126, 0.2473]], "relaxed_in": "r²SCAN+U (U = 2.5 eV on Fe)", "starting_structure": "a calculated one from the Open Quantum Materials Database"}, "ground_state": {"method": "r²SCAN+U", "program": "dft", "energy_above_hull_meV_per_atom": 1, "magnetic_order": "ferromagnetic", "kind_of_order_is_decided_in_this_method": false}, "notes_on_the_results": {"notes": ["Those differ slightly, which adds to the error of any difference between the runs, and can by itself fail a check.", "The slab of (0 1 0) gave no values. A run needed more time or memory than it was given.", "The remaining notes are on the crystal's structure and ground state.", "The magnetic order is undecided, since the lowest states are too close to rank with confidence. The spins lie 7.3 Å or more apart and hardly couple, so they would be paramagnetic at all but the lowest temperatures."]}, "run_times": {"this_calculation": ["The learned potential PET-OMat, first guess at the structure, which DFT may not use (30 atoms): 14 s on 4 vCPUs (AMD EPYC).", "The learned potential PET-OMat, screening and relaxations of candidate slabs, 4 runs: from 2.8 min (at most 96 atoms, 1 face) to 11 min (at most 200 atoms, 5 faces) on 16 vCPUs (AMD EPYC), summing to 28 min.", "r²SCAN+U relaxation in a fixed cell, 7 runs (spin-polarised): from 53 s (30 atoms, 36 k-points, 6 steps) to 6.0 min (60 atoms, 6 k-points, cell with vacuum, 11 steps) on 16 vCPUs (AMD EPYC), summing to 22 min.", "r²SCAN+U single point, 9 runs (spin-polarised): from 16 s (60 atoms, 4 k-points, cell with vacuum) to 1.7 min (90 atoms, 9 k-points, cell with vacuum) on 16 vCPUs (AMD EPYC), summing to 7.4 min.", "r²SCAN+U single point, with its SCF unconverged (90 atoms, 9 k-points, spin-polarised, cell with vacuum): 26 min on 16 vCPUs (AMD EPYC).", "r²SCAN+U single point, with its SCF unconverged, 2 runs (90 atoms, 56 k-points, spin-polarised, cell with vacuum): 96 min to 2.8 h each on 32 vCPUs (AMD EPYC).", "r²SCAN+U single point (90 atoms, 9 k-points, spin-polarised, cell with vacuum): 22 min on 32 vCPUs (AMD EPYC).", "r²SCAN+U single point, out of memory (90 atoms, 56 k-points, spin-polarised, cell with vacuum): 9 s on 32 vCPUs (AMD EPYC).", "r²SCAN+U single point with band energies, 4 runs (spin-polarised): from 15 s (30 atoms, 18 k-points, bands at 1 k-point) to 4.2 min (90 atoms, 9 k-points, bands at 20 k-points, cell with vacuum) on 16 vCPUs (AMD EPYC), summing to 8.6 min.", "HSE06 single point with band energies (30 atoms, 18 k-points, bands at 1 k-point, spin-polarised): 84 s on 16 vCPUs (AMD EPYC).", "HSE06 single point (60 atoms, 4 k-points, spin-polarised, cell with vacuum): 50 min on 16 vCPUs (AMD EPYC).", "Together these used 190 vCPU-hours."]}}